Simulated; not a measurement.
{"material": "amorphous Ti₀.₈Tb₀.₂O₁.₁₆N₀.₅ on GaN", "family": "amorphous insulators on GaN and silicon carbide", "design": {"channel": "GaN", "host": "Ti", "guest": "Tb", "share": 0.2, "nitrogen": 0.3}, "what": "one cell of amorphous Ti₀.₈Tb₀.₂O₁.₁₆N₀.₅", "formula": "Tb8Ti32N20O46", "method": "Quenched from the melt with the learned potential PET-MAD, which also gave the vibrations, and relaxed with its cell in r²SCAN (our DFT code). The gap with vibrations is from one snapshot, so its difference from the gap at rest is noisy. A gap is at Γ. It passes over one filled level for every 20 anions, and up to as many empty ones that are spread over fewer than ten atoms. The optical permittivity is from r²SCAN in VASP.", "check_against_measurements": {"summary": "Barriers for holes were compared with 18 photoemission values from three groups, mostly of simple oxides on GaN. A change of insulator within one group's values was 0.63 eV off, against 1.03 eV for predicting no change, but among the metal oxides alone it was hardly better than predicting no change. Barriers for electrons failed the same check (1.6 eV off, no better than no change), and oxynitrides, the interface's own dipole and the other properties are unchecked.", "properties": {"barrier for holes": {"bar": "missed, with an error in a change of 0.63 eV, where 0.5 was allowed and predicting no change gives 1.03", "least_change_taken_as_resolved": "0.65 eV"}}, "failed": {"barrier for electrons": "an error in a change of 1.63 eV, against a bar of 0.50 and 1.60 for predicting no change"}}, "known_limit": "Against 12 measured cases on GaN and SiC, ten of this method's conduction edges were within about 0.8 eV, as often high as low. MgO's was about 3 eV too low, and that of an oxide of Al and Ti 1.5 eV too high. So a change in the barrier for electrons between insulators was no better than predicting none. Where our DFT code holds a lanthanide's 4f shell in the core, it uses pslibrary's PAW files with an added f projector. That projector was set by agreement with VASP, so a repeat in VASP isn't wholly independent.", "caveats": ["The learned potential treated Tb as Y. DFT has Tb with its 4f shell in the core, so the edges leave out any 4f levels.", "By our own rule, a cell is partly crystallised if its cations' strongest Bragg peak is over half a perfect crystal's. Glassy ones have 0.15 to 0.4 of it, and some lie between.", "The hybrid's gaps of these glasses can miss those of real films by about 2 eV either way. Silica's is 9.9 eV against a measured 8.9 (Afanas'ev and Stesmans, 2000), and MgO's barriers on GaN are 2.3 eV for holes and 0.1 for electrons, against a measured 1.2 and 2.8 (Supardan and colleagues, 2019)."], "quench_ps": 13.8, "partly_crystallised": false, "gap_ev": {"r2scan": 2.552, "hse06": 3.507, "dielectric_dependent_pbe0": 3.524, "dielectric_dependent_pbe0_with_vibrations": 3.431}, "cations": {"Tb": {"anions_around": 7.375, "median_bond_angstrom": 2.373}, "Ti": {"anions_around": 5.531, "median_bond_angstrom": 1.964}}, "largest_force_left_ev_angstrom": 0.044, "structure_from_learned_potential": {"lattice_angstrom": [[10.855, 0.0, 0.0], [0.0, 10.855, 0.0], [0.0, 0.0, 10.855]], "sites_fractional": [["O", 0.7328, 0.9343, 0.6654], ["O", 0.6863, 0.4658, 0.6534], ["O", 0.1913, 0.9082, 0.7079], ["O", 0.1948, 0.9153, 0.2531], ["O", 0.8488, 0.9131, 0.4282], ["O", 0.6998, 0.9181, 0.1379], ["Ti", 0.5991, 0.0669, 0.1594], ["Ti", 0.9069, 0.99, 0.5683], ["Ti", 0.9516, 0.7119, 0.9817], ["Ti", 0.2549, 0.8485, 0.87], ["Ti", 0.3413, 0.4988, 0.5884], ["Tb", 0.3912, 0.0403, 0.6418], ["Ti", 0.6142, 0.8764, 0.5394], ["N", 0.7543, 0.2958, 0.3845], ["O", 0.2532, 0.6461, 0.0887], ["O", 0.9816, 0.0251, 0.2077], ["Ti", 0.3105, 0.0245, 0.3045], ["N", 0.5873, 0.3551, 0.8882], ["O", 0.8241, 0.1452, 0.5725], ["Ti", 0.106, 0.7493, 0.6317], ["O", 0.5372, 0.1283, 0.7659], ["O", 0.3376, 0.9576, 0.4546], ["Ti", 0.3476, 0.7901, 0.1557], ["Tb", 0.0259, 0.4762, 0.4177], ["O", 0.0886, 0.7646, 0.8558], ["O", 0.6309, 0.2649, 0.5877], ["N", 0.5152, 0.2283, 0.2836], ["O", 0.549, 0.0068, 0.9776], ["O", 0.0878, 0.6321, 0.2957], ["Ti", 0.7894, 0.7348, 0.7362], ["Ti", 0.7409, 0.8732, 0.2961], ["Ti", 0.7928, 0.3298, 0.5423], ["O", 0.794, 0.6533, 0.0439], ["Ti", 0.1177, 0.5572, 0.1478], ["O", 0.9159, 0.472, 0.2336], ["O", 0.9755, 0.2417, 0.047], ["N", 0.1752, 0.4647, 0.7273], ["O", 0.0547, 0.0075, 0.9369], ["Ti", 0.2491, 0.3268, 0.7736], ["O", 0.2502, 0.1735, 0.3693], ["O", 0.0328, 0.6001, 0.5929], ["N", 0.3667, 0.7148, 0.3245], ["Ti", 0.6728, 0.5639, 0.5033], ["Ti", 0.5433, 0.3806, 0.7213], ["O", 0.8986, 0.3696, 0.8373], ["Ti", 0.1485, 0.0881, 0.7699], ["N", 0.1121, 0.2367, 0.8572], ["Tb", 0.876, 0.208, 0.2304], ["N", 0.4436, 0.5239, 0.7515], ["N", 0.1695, 0.3938, 0.1695], ["Tb", 0.3267, 0.3526, 0.3052], ["N", 0.6433, 0.6853, 0.815], ["O", 0.8881, 0.604, 0.7911], ["Ti", 0.9356, 0.2138, 0.8832], ["N", 0.3927, 0.7498, 0.8704], ["O", 0.824, 0.5036, 0.4761], ["O", 0.975, 0.0651, 0.7343], ["N", 0.4671, 0.8278, 0.6085], ["N", 0.429, 0.98, 0.1871], ["N", 0.2638, 0.8989, 0.0335], ["Ti", 0.3332, 0.7825, 0.4774], ["N", 0.2086, 0.1741, 0.6395], ["N", 0.5725, 0.0472, 0.5303], ["O", 0.0483, 0.0338, 0.4821], ["O", 0.2872, 0.3638, 0.9429], ["O", 0.7676, 0.1512, 0.8367], ["Ti", 0.6179, 0.1819, 0.9218], ["Ti", 0.4797, 0.6942, 0.7367], ["Ti", 0.9784, 0.9015, 0.8122], ["Ti", 0.7883, 0.5659, 0.2029], ["N", 0.4509, 0.4611, 0.1756], ["O", 0.8348, 0.7342, 0.2698], ["Tb", 0.748, 0.4944, 0.9077], ["Ti", 0.1592, 0.282, 0.0378], ["O", 0.0191, 0.27, 0.3789], ["Tb", 0.0203, 0.8258, 0.3224], ["O", 0.7077, 0.0661, 0.3052], ["Ti", 0.6245, 0.1826, 0.4091], ["O", 0.6985, 0.4481, 0.1093], ["N", 0.6946, 0.1949, 0.0866], ["O", 0.3879, 0.3241, 0.6555], ["Tb", 0.6312, 0.8117, 0.9814], ["Ti", 0.0984, 0.9782, 0.0975], ["O", 0.3119, 0.0359, 0.8484], ["Ti", 0.0048, 0.4747, 0.7165], ["O", 0.604, 0.8288, 0.3727], ["N", 0.8428, 0.8343, 0.8828], ["O", 0.1523, 0.7975, 0.4801], ["O", 0.4618, 0.2031, 0.0495], ["O", 0.7084, 0.7124, 0.5699], ["O", 0.2355, 0.4345, 0.465], ["O", 0.0214, 0.5601, 0.0069], ["Ti", 0.1196, 0.1831, 0.4804], ["O", 0.6545, 0.5751, 0.3223], ["O", 0.9684, 0.3603, 0.599], ["O", 0.2905, 0.6658, 0.6092], ["Ti", 0.4961, 0.6087, 0.2578], ["Ti", 0.5655, 0.3266, 0.1398], ["Tb", 0.3923, 0.544, 0.9753], ["N", 0.9519, 0.8325, 0.6503], ["N", 0.4969, 0.7072, 0.1142], ["O", 0.2201, 0.1306, 0.0989], ["Ti", 0.6756, 0.1025, 0.6664], ["O", 0.4858, 0.5221, 0.4948], ["O", 0.0211, 0.8078, 0.0999], ["Ti", 0.375, 0.0463, 0.0225]]}, "structure_after_r2scan": {"lattice_angstrom": [[10.87, 0.088, 0.062], [0.088, 10.806, -0.241], [0.062, -0.241, 10.914]], "sites_fractional": [["O", 0.7324, 0.9313, 0.6659], ["O", 0.6849, 0.464, 0.6572], ["O", 0.1978, 0.9048, 0.7069], ["O", 0.1936, 0.913, 0.2519], ["O", 0.8475, 0.9142, 0.4303], ["O", 0.697, 0.9209, 0.1385], ["Ti", 0.5988, 0.0742, 0.1643], ["Ti", 0.9073, 0.9887, 0.5728], ["Ti", 0.951, 0.7079, 0.9754], ["Ti", 0.2583, 0.8523, 0.8702], ["Ti", 0.3427, 0.4928, 0.5859], ["Tb", 0.3915, 0.0341, 0.6478], ["Ti", 0.6173, 0.8702, 0.5366], ["N", 0.7581, 0.2938, 0.3999], ["O", 0.2582, 0.6478, 0.0817], ["O", 0.98, 0.027, 0.2069], ["Ti", 0.3059, 0.0183, 0.3196], ["N", 0.5792, 0.3572, 0.8868], ["O", 0.8256, 0.1437, 0.587], ["Ti", 0.1092, 0.7463, 0.6283], ["O", 0.5349, 0.1249, 0.7708], ["O", 0.3363, 0.9477, 0.4623], ["Ti", 0.3461, 0.7861, 0.1543], ["Tb", 0.0255, 0.4731, 0.404], ["O", 0.0914, 0.7649, 0.8515], ["O", 0.632, 0.2604, 0.5958], ["N", 0.5224, 0.2383, 0.2918], ["O", 0.5448, 0.0148, 0.9834], ["O", 0.0767, 0.6323, 0.2872], ["Ti", 0.793, 0.7361, 0.7334], ["Ti", 0.7407, 0.8786, 0.2936], ["Ti", 0.798, 0.3274, 0.5552], ["O", 0.7958, 0.6551, 0.0367], ["Ti", 0.1214, 0.5647, 0.1379], ["O", 0.8968, 0.458, 0.2352], ["O", 0.9658, 0.2498, 0.0384], ["N", 0.1752, 0.4653, 0.7269], ["O", 0.0623, 0.0046, 0.9391], ["Ti", 0.2468, 0.3258, 0.7738], ["O", 0.2515, 0.1694, 0.3844], ["O", 0.038, 0.5942, 0.5871], ["N", 0.3668, 0.7149, 0.3205], ["Ti", 0.6777, 0.5566, 0.5039], ["Ti", 0.5405, 0.3787, 0.7219], ["O", 0.8922, 0.3674, 0.8123], ["Ti", 0.15, 0.0852, 0.7699], ["N", 0.109, 0.2405, 0.855], ["Tb", 0.8765, 0.2138, 0.228], ["N", 0.4412, 0.5241, 0.754], ["N", 0.161, 0.4015, 0.1668], ["Tb", 0.3154, 0.34, 0.2929], ["N", 0.6475, 0.6844, 0.8095], ["O", 0.893, 0.6065, 0.7888], ["Ti", 0.9319, 0.2185, 0.8734], ["N", 0.4003, 0.7572, 0.8687], ["O", 0.8345, 0.4967, 0.4941], ["O", 0.9748, 0.0648, 0.7433], ["N", 0.4715, 0.8193, 0.605], ["N", 0.4261, 0.998, 0.1954], ["N", 0.2693, 0.9024, 0.0365], ["Ti", 0.3346, 0.7744, 0.4802], ["N", 0.2109, 0.1698, 0.6445], ["N", 0.5752, 0.0427, 0.5306], ["O", 0.0444, 0.0416, 0.4864], ["O", 0.283, 0.366, 0.9411], ["O", 0.7626, 0.1543, 0.8423], ["Ti", 0.6122, 0.1847, 0.9256], ["Ti", 0.4849, 0.6913, 0.7351], ["Ti", 0.979, 0.9008, 0.8174], ["Ti", 0.7847, 0.5672, 0.197], ["N", 0.4448, 0.4647, 0.1817], ["O", 0.834, 0.7364, 0.2628], ["Tb", 0.7459, 0.4983, 0.896], ["Ti", 0.1488, 0.285, 0.033], ["O", 0.0309, 0.2662, 0.3616], ["Tb", 0.0192, 0.8291, 0.3224], ["O", 0.7087, 0.0701, 0.3071], ["Ti", 0.6249, 0.1854, 0.4173], ["O", 0.6864, 0.4612, 0.1008], ["N", 0.6912, 0.1986, 0.0903], ["O", 0.3861, 0.3235, 0.6506], ["Tb", 0.6281, 0.8155, 0.9796], ["Ti", 0.0986, 0.973, 0.0978], ["O", 0.3104, 0.0364, 0.8537], ["Ti", 0.0104, 0.4717, 0.7034], ["O", 0.6072, 0.826, 0.3683], ["N", 0.8415, 0.8363, 0.8828], ["O", 0.1523, 0.7923, 0.4777], ["O", 0.4576, 0.2161, 0.0594], ["O", 0.7133, 0.7084, 0.5666], ["O", 0.2392, 0.4345, 0.4583], ["O", 0.0205, 0.5556, 0.0026], ["Ti", 0.1085, 0.1948, 0.4906], ["O", 0.6598, 0.5709, 0.3265], ["O", 0.9921, 0.3399, 0.584], ["O", 0.2876, 0.6619, 0.6085], ["Ti", 0.5017, 0.6117, 0.2566], ["Ti", 0.5634, 0.3317, 0.1485], ["Tb", 0.4032, 0.5357, 0.9723], ["N", 0.9552, 0.8333, 0.6517], ["N", 0.4995, 0.7074, 0.114], ["O", 0.2138, 0.1413, 0.0976], ["Ti", 0.6729, 0.0995, 0.6694], ["O", 0.4902, 0.5276, 0.5049], ["O", 0.0247, 0.8051, 0.0954], ["Ti", 0.3717, 0.0533, 0.0344]]}, "run_times": ["r²SCAN and HSE06 on the channel's crystal in our DFT code (4 atoms): 11 s on 16 vCPUs (Intel Xeon).", "melt, quench and vibrations of the glass with PET-MAD, 6 runs (106 atoms): 1,986 to 2,286 s each on 4 vCPUs (AMD EPYC).", "r²SCAN relaxation of the glass in our DFT code, 6 runs (106 atoms): 221 to 423 s each on 16 vCPUs (Intel Xeon).", "levels of the glass in our DFT code, once with HSE06 and twice with dielectric-dependent PBE0, 6 runs (106 atoms): 435 to 721 s each on 16 vCPUs (Intel Xeon).", "melt and quench of the insulator on the channel with PET-MAD, 10 runs (282 atoms): 935 to 2,429 s each on 16 vCPUs (AMD EPYC, Intel Xeon).", "r²SCAN relaxation of the stack in our DFT code, 10 runs (372 atoms): 418 to 1,130 s each on 16 vCPUs (Intel Xeon)."]}